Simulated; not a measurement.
{"formula": "BaZn(BO3)F", "space_group": "P-6", "property": "point defect", "of": {"defect": "B vacancy"}, "method": {"name": "r²SCAN supercell at one k-point, searched from several starting structures in PBEsol, corrected for its size, and set against HSE06's band edges", "program": "VASP 6.6.1, with our DFT code for the band edges and the permittivity, and pydefect 0.10.1 for the correction"}, "notes": ["Charges from +3 to −3 were calculated, in a supercell of 56 atoms whose images lie 10.0 Å apart. There, at one mean-value k-point, away from Γ, VASP relaxed 38 defect structures with PBEsol, and then, with r²SCAN, the best at each charge that the defect held. A relaxation stops, often at its first step in the second functional, once it is predicted to gain under 4 meV more in the first or 8 meV in the second, and that gain is counted. One that runs out of steps may have up to 50 meV left. The size correction (after Kumagai and Oba) uses a static permittivity of 8.9 to 11.7 by axis.", "The remaining notes are on the crystal's structure and ground state.", "The gap in r²SCAN is typically 20 to 30% too narrow, by our tests."], "caution": "Some of these results are doubtful; see the notes after them.", "structure": {"cell": {"a": 5.062, "c": 4.294}, "sites": [["Ba", "1a", 0, 0, 0], ["Zn", "1d", "1/3", "2/3", 0.5], ["B", "1f", "2/3", "1/3", 0.5], ["O", "3k", 0.3837, 0.074, 0.5], ["F", "1c", "1/3", "2/3", 0]], "relaxed_in": "r²SCAN", "starting_structure": "a measured one from the Crystallography Open Database"}, "values": {"host_band_gap_eV": 5.47, "stable_charges": [2, 1, 0, -1, -3], "further_charges_may_be_stable": true, "transition_levels": [{"charges": "+2/+1", "above_valence_band_eV": 1.08, "below_conduction_band_eV": 4.39}, {"charges": "+1/0", "above_valence_band_eV": 2.75, "below_conduction_band_eV": 2.72}, {"charges": "0/-1", "above_valence_band_eV": 2.8, "below_conduction_band_eV": 2.67}, {"charges": "-1/-3", "above_valence_band_eV": 3.31, "below_conduction_band_eV": 2.17}], "formation_energy_with_fermi_level_at_valence_band_top_eV": {"+3": 1.09, "+2": 0.81, "+1": 1.9, "0": 4.65, "-1": 7.45, "-2": 10.76, "-3": 14.06}, "formation_energy_with_fermi_level_in_mid_gap_eV": 4.63, "growth_for_these_energies": {"favours_the_defect": "most", "chemical_potentials_from_elements_at_0_K_eV": {"B": -5.19}, "in_equilibrium_with": ["the phases into which the crystal would decompose, in its place", "O₂ gas at 1000 K and 1 bar", "solid BaF₂ from the Materials Project", "solid ZnO from the Materials Project", "solid Ba₃B₆O₁₁F₂ from the Materials Project", "solid Ba₅Zn₂(BO₃)₄F₂ from the Materials Project"]}, "opposite_growth": {"chemical_potentials_from_elements_at_0_K_eV": {"B": -1.93}, "in_equilibrium_with": ["the phases into which the crystal would decompose, in its place", "elemental Zn", "solid BaF₂ from the Materials Project", "solid ZnO from the Materials Project", "solid Ba₃B₆O₁₁F₂ from the Materials Project", "solid Ba₅Zn₂(BO₃)₄F₂ from the Materials Project"], "adds_to_formation_energy_eV": 3.26}, "unpaired_electrons": {"+2": 1, "+1": 0, "0": 1, "-1": null, "-3": 0}, "capture_of_a_carrier": {"charge_before": 0, "captures": "hole", "zero_phonon_line_eV": 2.76, "relaxation_energy_eV": 2.4, "mean_phonon_energy_meV": 30, "huang_rhys_factor": 80.5, "classical_barrier_to_nonradiative_capture_eV": 0.01, "emission_peak_if_radiative_eV": null, "emission_width_at_300_K_eV": null}}, "ground_state": {"method": "r²SCAN", "program": "our DFT code", "energy_above_hull_meV_per_atom": 8, "magnetic_order": "none"}, "notes_on_the_results": {"notes": ["Aligned by the mean electrostatic potential, HSE06's valence-band top lies 0.88 eV below r²SCAN's, and its conduction-band bottom 0.38 eV above r²SCAN's, whose gap is 4.21 eV with the supercell's settings. Unless it is said below, a deep level stays put while those edges move, so its depth changes by that edge's shift.", "The level (−1/−3) takes more than one electron at once, but there the charge −2 lies 0.00 eV higher, so near that a negative U isn't shown.", "At a charge of −3, one Ba atom nearby moves 1.8 Å towards the site, and then has 4 O at 2.51 to 2.89 Å and 2 F at 2.63 to 2.99 Å. At a charge of −1, with two unpaired electrons and 92% of the atoms' spin on three O, its 3 nearest O (at first 1.38 Å away) move about 0.15 Å outwards. At a charge of 0, with one unpaired electron and 87% of the atoms' spin on two O, one O atom nearby moves 1.2 Å, and then has 1 O at 1.45 Å. At a charge of +1, one O atom nearby moves 1.6 Å, into the empty site, and then has 2 O at 1.45 Å. At a charge of +2, with one unpaired electron and 92% of the atoms' spin on three O, one O atom nearby moves 1.8 Å, into the empty site, and then has 2 O at 1.36 Å.", "At a charge of +3 it or the atoms near it can rearrange, but the best such structure that was found misses being stable by 0.28 eV where it comes nearest: one O atom nearby moves 1.3 Å, into the empty site, and then has 2 O at 1.33 to 1.36 Å.", "These energies put the crystal 8 meV per atom above its competing phases of other formulas, which is within the functional's error, so it is taken as level with them, which narrows the chemical potentials' range or fixes them.", "At a charge of 0 the defect can capture a hole from the valence-band top, which frees 2.76 eV. The atoms then move, by 6.5 amu^½ Å in mass-weighted distance, and give 2.40 eV to phonons, so the emission peaks at 0.36 eV. Of that relaxation, 0.42 eV is the correction for the cell's size, mostly for the ions' polarisation beyond it. The motion and its forces are only those within the cell. By the forces that set off that motion, the phonons' mean energy is 30 meV, and so the Huang–Rhys factor is 81. That makes the band 0.63 eV wide at half its height in the cold, and 0.87 eV at 300 K. The two states' parabolas cross 0.01 eV up, which is the classical barrier to capture without light. Any error in HSE06's gap passes into these energies. Stiff modes rule the phonons' mean energy, so the Huang–Rhys factor is a lower bound. By these energies so much of what the capture frees goes to phonons that it would hardly give light, so its peak and width are only for information. The hole is taken from its band's edge, though by this method it first traps itself in this crystal, by 0.73 eV, which would lower the zero-phonon line by as much. In our tests in GaN, this method's emission peaks were 0.15 to 0.9 eV too low.", "At a charge of −1 or above, the vacancy's holes can bond the anions around it in many ways. So further starting structures brought those anions together, or moved one towards the empty site. The most promising new structures, if any, were also relaxed in r²SCAN, and count where it finds them clearly lower. A still lower one isn't ruled out. The spin isn't settled, since with no unpaired electrons the charge of −1 lies only about 0.01 eV higher than with two.", "F₂ and O₂ are taken as no richer than at 1000 K and 1 bar, and all else is at 0 K. With the Fermi level less than 0.79 eV below the conduction-band bottom its energy is below zero, so it would form until it had pushed the Fermi level back.", "The size correction reaches 2.0 eV, so the energy at a charge of −3 is less sure. The charge 0 is stable by only 0.02 eV, which is within this method's error, so it may not be stable at all. Each charge's spin was chosen at a k-point that splits degenerate levels, and in PBEsol unless another came close there, so a higher one may be the true one. Only the nearest neighbours are listed, so longer bonds may be left out. HSE06 often makes so wide a gap too narrow, by a few tenths of an eV or, in the widest, by over 2 eV, so levels may lie further from one edge or both than is given, and one just inside the true gap may be missed. The edges' error also passes into the formation energies of charged states, and of those with a shallow or localised carrier."], "on_the_method": {"known_error": "This sort of defect wasn't checked systematically, but donors' levels deeper than 0.1 eV were 0.4 eV from measured ones on average, and anion vacancies' 0.6 eV; formation energies were 0.5 eV off for Schottky and Frenkel pairs, nearly all in halides, and a like calculation of neutral oxygen vacancies was 0.8 eV off."}}, "run_times": {"this_property": ["Our DFT code, r²SCAN single point (7 atoms, 150 k-points): 5 s on 4 vCPUs (Intel Xeon 6975P-C).", "Our DFT code, HSE06 single point with band energies (7 atoms, 80 k-points, bands at 3 k-points): 20 s on 16 vCPUs (AMD EPYC).", "Our DFT code, r²SCAN single point with band energies (7 atoms, 252 k-points, bands at 4 k-points): 7 s on 4 vCPUs (AMD EPYC).", "Our DFT code, r²SCAN DFPT Γ-point phonons, permittivity and Born charges with their ground state (7 atoms, 150 k-points, further k-points of its own for the field's response): 10 s on 16 vCPUs (AMD EPYC).", "pydefect, finite-size charge corrections, 43 runs: 2 to 6 s each on 4 vCPUs (AMD EPYC), summing to 2.0 min.", "Its runs, timed or not, include those on the perfect crystal, and any on an element, but not those behind its hull of competing phases."]}}